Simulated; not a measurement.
{"formula": "Tl6MnBr8", "space_group": "Fm-3m", "property": "relaxed structure and formation energy", "method": {"name": "r²SCAN+U+rVV10 (U = 1.7 eV on Mn)", "program": "our DFT code", "known_error": "On oxides and halides with a U in our tests, it missed measured formation enthalpies by 0.03 eV per atom and volumes by 2% on average. Its competing phases and elements may have used any of our builds. Put on one zero, their energies agreed within 0.13 meV per atom in nine of ten, but about one magnetic run in fifty ended in another state."}, "notes": ["A learned potential took the relaxation's first steps, and DFT finished it. No distortion of lower symmetry was looked for, except any that an order of spins or orbitals brings, so the crystal may be unstable against one.", "The values with spin–orbit coupling rest on a further run, with no atom moved and the spins started along c. All the others leave it out. In our tests on six compounds, our DFT code and VASP differed by 0.01 eV per atom on average in the coupling's effect on the formation energy.", "The hull is built from a list of measured and predicted phases of these elements, in the same method. Most of those were relaxed by a learned potential and then loosely by DFT, which in a few left the potential's cell as it was.", "The energies of the metals with a U, and of O₂, F₂ and Cl₂, each have a shift that is fitted to measured formation enthalpies.", "A label such as Br1 counts that element's sites, in the structure's order.", "The formation energy is relative to hcp Tl, Mn's fitted energy and solid Br₂.", "Our list of phases has no other structure of this formula, so none was compared.", "Its gap is called direct or indirect in the zone of the magnetic cell, which is twice as large as the crystal's primitive cell and folds its bands.", "In our tests on five chlorides and bromides, the gap in r²SCAN with a U was up to 1.5 eV too narrow.", "With spin–orbit coupling a gap in r²SCAN+U+rVV10 is usually too narrow, so it needn't be nearer the real one than the gap without.", "r²SCAN+U+rVV10 can choose the wrong magnetic order, or give one to a crystal that really has none."], "caution": "Some of these results are doubtful; see the notes after them.", "values": {"formation_energy_eV_per_atom": -0.968, "energy_above_hull_meV_per_atom": 55, "band_gap_eV": 2.55, "gap_is_direct": true, "least_direct_gap_eV": 2.55, "density_g_per_cm3": 5.73, "volume_Å3_per_atom": 37.09, "magnetic_order": "antiferromagnetic", "kind_of_order_is_decided_in_this_method": false, "net_moment_μB_per_formula_unit": 0.0, "formation_energy_with_spin_orbit_eV_per_atom": -0.899, "band_gap_with_spin_orbit_eV": 2.29, "dimensions_of_bonding": 3, "is_polar": false, "nearest_neighbours_Å": {"Mn–Br": 2.73, "Tl–Br": 3.26}, "neighbours": {"Tl": "6 Br (2 at 3.26 and 4 at 3.31 Å) [TlBr₆ octahedron, angles 72 to 108°]", "Mn": "6 Br at 2.73 Å [MnBr₆ octahedron]", "Br1": "6 Tl at 3.26 Å", "Br2": "1 Mn at 2.73 Å and 4 Tl at 3.31 Å"}, "lowest_mixture_of_other_formulas": [{"formula": "TlBr", "space_group": "Pm-3m", "share_of_atoms": 0.667, "formation_energy_eV_per_atom": -0.954, "structure_is_from": "the Materials Project"}, {"formula": "TlMnBr3", "space_group": "Pnma", "share_of_atoms": 0.333, "formation_energy_eV_per_atom": -1.159, "structure_is_by_analogy": true}], "energy_above_that_mixture_meV_per_atom": 55}, "structure": {"cell": {"a": 13.055}, "sites": [["Tl", "24d", 0, 0.25, 0.25], ["Mn", "4a", 0, 0, 0], ["Br", "8c", 0.25, 0.25, 0.25], ["Br", "24e", 0.2095, 0, 0]], "relaxed_in": "r²SCAN+U+rVV10 (U = 1.7 eV on Mn)", "before_relaxation": {"source": "a calculated one, made by putting other elements into a structure from the Materials Project or the Crystallography Open Database and relaxing it with the learned potential PET-OMat", "space_group": "Fm-3m", "cell": {"a": 13.335}, "sites": [["Tl", "24d", 0, 0.25, 0.25], ["Mn", "4a", 0, 0, 0], ["Br", "8c", 0.25, 0.25, 0.25], ["Br", "24e", 0.2058, 0, 0]]}}, "notes_on_the_results": {"notes": ["Through its 6 Br, Tl shares edges with 8 Tl and 2 Mn, and corners with 6 Tl (Tl–Br–Tl 162 to 180°). Through its 6 Br, Mn shares edges with 12 Tl.", "The magnetic order is undecided, since the lowest states are too close to rank with confidence. The spins lie 9.2 Å or more apart and hardly couple, so they would be paramagnetic at all but the lowest temperatures.", "The gap depends on the order: in r²SCAN+U+rVV10 and on the same k-points, another state, with a net moment of 5.0 μB per formula unit, has a gap that is 0.06 eV narrower.", "Occupations of the d shells' natural orbitals, out of 1 for each spin, with U = 1.7 eV on Mn: Mn, majority 1.00 × 5 and minority 0.09 × 2, 0.02 × 3.", "Its band edges weren't searched for again with spin–orbit coupling, so its gap with that may be too wide."]}, "run_times": {"relaxation_and_ground_state": ["The learned potential PET-OMat, first guess at the structure, which DFT may not use (15 atoms): 7 s on 4 vCPUs (AMD EPYC).", "Our DFT code, r²SCAN+U+rVV10 single point, 4 runs (spin-polarised): from 6 s (15 atoms, 16 k-points, light settings) to 13 s (30 atoms, 8 k-points, light settings) on 4 vCPUs (AMD EPYC), summing to 38 s.", "Our DFT code, r²SCAN+U+rVV10 single point (30 atoms, 16 k-points, spin-polarised, light settings): 7 s on 16 vCPUs (AMD EPYC).", "Our DFT code, r²SCAN+U+rVV10 relaxation, 3 runs (spin-polarised): from 7 s (15 atoms, 4×4×4 k-mesh, 2 steps) to 44 s (30 atoms, 32 k-points, 2 steps) on 16 vCPUs, summing to 59 s.", "Our DFT code, r²SCAN+U+rVV10 single point with band energies, 3 runs (30 atoms, spin-polarised): from 10 s (8 k-points, bands at 7 k-points) to 48 s (32 k-points, bands at 15 k-points) on 16 vCPUs, summing to 73 s.", "Our DFT code, r²SCAN+U+rVV10+SOC single point with band energies (30 atoms, 8 k-points, bands at 7 k-points): 32 s on 16 vCPUs (AMD EPYC).", "Together these used 49 vCPU-minutes."]}}